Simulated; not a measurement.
{"title": "Oxidant's insertion, on α-cristobalite SiO₂(101) with 4.9 single silanols per nm²: first SiMe₂(NMe₂)₂ binds at O–H and loses NMe₂ as HNMe₂; and in this step O₃ enters a C–H bond of the grafted group's Me", "sort": "oxidant's insertion", "process": "Steps of this sort occur in a co-reactant's half-cycle of atomic layer deposition. These molecules and this surface are one of many combinations that were calculated for comparison, and need not be a working process.", "equation": "O–SiMe₂(NMe₂)* + O₃ → O–SiMe(NMe₂)(CH₂–OOOH)*", "notation": "A star marks what is bound to the surface. The atoms before a grafted atom count the surface's hydrogens that its ligands have taken, and it may be bonded to more. Me is methyl and NMe₂ is dimethylamido.", "surface": "α-cristobalite SiO₂(101) with 4.9 single silanols per nm², carrying the product of O–H* + SiMe₂(NMe₂)₂ → O–SiMe₂(NMe₂)* + HNMe₂. Its Si atom is bonded to one O of the face's own", "molecules": ["SiMe₂(NMe₂)₂, bis(dimethylamino)dimethylsilane", "O₃, ozone"], "series": [{"series": "on α-cristobalite SiO₂(101) with 4.9 single silanols per nm²: first a precursor of Si binds at O–H and loses NMe₂ as HNMe₂; and in this step O₃ enters a C–H bond of the grafted group's Me", "what_changes": "the rest of the precursor", "here": "SiMe₂(NMe₂)₂"}, {"series": "on α-cristobalite SiO₂(101) with 4.9 single silanols per nm²: first SiMe₂(NMe₂)₂ binds at O–H and loses NMe₂ as HNMe₂; and in this step O₃ enters a C–H bond of the grafted group's L", "what_changes": "which ligand L reacts", "here": "Me"}], "method": {"slab": "The slab was cut from the bulk crystal, with two sheets of tetrahedra. Its lowest layers are held at the bulk's places, and their cut bonds are capped with H. Its top was annealed with the learned potential PET-MAD-S 1.6, and r²SCAN+rVV10 then chose among several forms. The cell has r²SCAN+rVV10's own lattice constants. For this record DFT relaxed all but the 40 held atoms of the slab's 129 (Si₃₃C₄H₂₇NO₆₄), in a periodic cell of 12.86 by 12.86 Å at 99° (1.63 nm²) that is 27.5 Å high.", "dft": "Plane-wave PAW DFT in our DFT code, with a cutoff of 540 eV (around which the plane waves fade out), the Γ point alone, Gaussian smearing of 0.01 eV and a dipole correction. Each gas is one molecule in a box, at the same cutoff. Structures were converged on r²SCAN+rVV10's own forces, to 0.03 eV/Å unless a doubt says otherwise, by our optimiser, in which a learned potential only chooses the next point. Each energy is then a single point with a search for lower electronic states, magnetic ones included. The values in HSE06-D3(BJ), rev-vdW-DF2 and RPBE are such single points on r²SCAN+rVV10's structures, and not those methods' own minima or saddles. RPBE has no dispersion term, so can put a state that dispersion binds, as it does a large adsorbed molecule, far too high. The values on a finer k-mesh are single points on the same structures. VASP 6.6.1 repeated r²SCAN+rVV10's single points, with its own PAW datasets and a cutoff of 600 eV.", "search": "Paths were searched with the potential PET-MAD (PET-MAD-S 1.6, learned from r²SCAN without spin), with D3(BJ) added. From 6 choices of reacting atoms it relaxed 224 poses with the bonds half made, tried to climb from 32 of them to saddles, and drove the bonds from 20 other starts, and found 20 paths, repeats included. A second learned potential made 168 further searches for saddles and relaxed 200 poses of the adsorbed gas. The path that is given began as the second potential's proposal. 8 of the lowest paths were then tried in DFT. The record gives one that runs downhill from the gas if there is one, and otherwise the lowest, preferring those without side reactions. Each saddle has a negative curvature in DFT, and was followed down on both sides. A lower path, or another reaction altogether, may exist. Any barrier between the gas and the path's start wasn't searched for in DFT.", "clusters": "A value “on a cluster” is the slab's in HSE06-D3(BJ), plus the named method's less HSE06-D3(BJ)'s on CH6O3Si, which is cut from each structure around the reacting atoms, with H on its 3 cut bonds. A gas is its own cluster. Those runs are our DFT code's, all-electron and scalar-relativistic, with the functionals in x2c-TZVPPall with added diffuse functions, and with no counterpoise correction. CCSD(T) is on restricted Hartree–Fock orbitals, with a frozen core and frozen natural orbitals, in x2c-TZVPPall, and MP2 adds the step to x2c-QZVPPall with diffuse functions, without extrapolating. Whatever the cluster leaves out, such as most of a molecule's binding by dispersion, stays the hybrid's.", "zero_point_terms": "They are harmonic, from the vibrations of 8 atoms at and around the reacting bonds, with all the others held. Each is for r²SCAN+rVV10's own states, and needn't suit a method whose value is between others."}, "known_errors": ["This sort of step hasn't been checked against measurements. Where 17 of our saddles' energies from the gas were set against experiments, mostly for small molecules on silicon and metals, r²SCAN+rVV10 was off by 0.38 eV on average (70% of their mean size), and too low in 16. On the same structures the error was 0.30 eV (55%) in rev-vdW-DF2, 0.28 eV (51%) in RPBE.", "In 97 random steps of this kind, searched with one potential, a second search with twice the tries found a path more than 0.1 eV lower, or one with no barrier, in 16, where barriers averaged 0.9 eV. Three slower ones hadn't ended, and neither search can find a mechanism that wasn't among its routes.", "On our structures, mostly of non-metals, VASP's single points repeated 133 of r²SCAN+rVV10's barriers to 0.008 eV on average (1% of their mean size), and 159 reaction energies to 0.012 eV (1%). A finer k-mesh moved such values by under 0.01 eV on average (under 1%), and by 0.17 eV at most.", "Energies are electronic ones, extrapolated to no smearing, with no zero-point, thermal or entropy terms and no spin–orbit coupling. They hold for this slab and coverage, and the slab's size wasn't varied for this case."], "doubts": ["Ozone is partly a diradical, which one determinant describes poorly, so its barriers are less sure than the others'.", "Some of these results are doubtful; see the notes after them."], "reacting_bonds": {"site_and_mechanism": "at a CH₃ bonded to one Si", "bonds_to_form": ["C113–O130", "H115–O132"], "bonds_to_break": ["C113–H115"]}, "outcome": "Two saddles were found on the path.", "values": [{"quantity": "barrier", "definition": "The energy of saddle 1 less that of the adsorbed complex. It's the path's largest rise from a minimum to a later saddle. The path itself starts 0.26 eV above the latter, and no barrier between those two was calculated. In rev-vdW-DF2, another of the path's saddles or minima gives a larger value, which is the one given.", "eV": {"r²SCAN+rVV10": 0.97, "CCSD(T) on a cluster": null, "HSE06-D3(BJ)": 0.82, "rev-vdW-DF2": 1.07, "RPBE": 1.06, "ωB97M-V on a cluster": null, "r²SCAN+rVV10 on a finer k-mesh": 0.97, "r²SCAN+rVV10 in VASP": 0.97}, "agreement": "The slab's 3 methods with dispersion span 0.25 eV, or 26% of r²SCAN+rVV10's value.", "zero_point_term_to_add_eV": {"r²SCAN+rVV10": -0.18}}, {"quantity": "saddle's energy from the gas", "definition": "The energy of saddle 1 less that of the reactants apart. It's negative where the saddle lies below the gas's level. In rev-vdW-DF2, another of the path's saddles or minima gives a larger value, which is the one given.", "eV": {"r²SCAN+rVV10": 0.42, "CCSD(T) on a cluster": null, "HSE06-D3(BJ)": 0.62, "rev-vdW-DF2": 0.62, "RPBE": 0.97, "ωB97M-V on a cluster": null, "r²SCAN+rVV10 on a finer k-mesh": 0.42, "r²SCAN+rVV10 in VASP": 0.4}, "agreement": "The slab's 3 methods with dispersion agree on the sign, and span 0.20 eV, or 48% of r²SCAN+rVV10's value. RPBE, without dispersion, has the same sign as r²SCAN+rVV10.", "zero_point_term_to_add_eV": {"r²SCAN+rVV10": -0.14}}, {"quantity": "reverse barrier", "definition": "The energy of saddle 1 less that of the path's end. It's the largest such rise on the way back from the path's end. In rev-vdW-DF2, another of the path's saddles or minima gives a larger value, which is the one given.", "eV": {"r²SCAN+rVV10": 2.14, "CCSD(T) on a cluster": null, "HSE06-D3(BJ)": 2.34, "rev-vdW-DF2": 2.09, "RPBE": 1.81, "ωB97M-V on a cluster": null, "r²SCAN+rVV10 on a finer k-mesh": 2.14, "r²SCAN+rVV10 in VASP": 2.15}, "agreement": "The slab's 3 methods with dispersion span 0.25 eV, or 12% of r²SCAN+rVV10's value.", "zero_point_term_to_add_eV": {"r²SCAN+rVV10": -0.27}}, {"quantity": "adsorption energy, with the surface already a radical", "definition": "The energy of the adsorbed complex less that of the reactants apart. In that state the surface already has unpaired spins, so the gas isn't merely adsorbed. Only places near the reacting sites were searched.", "eV": {"r²SCAN+rVV10": -0.55, "CCSD(T) on a cluster": null, "HSE06-D3(BJ)": -0.21, "rev-vdW-DF2": -0.44, "RPBE": -0.09, "ωB97M-V on a cluster": null, "r²SCAN+rVV10 on a finer k-mesh": -0.55, "r²SCAN+rVV10 in VASP": -0.57}, "agreement": "The slab's 3 methods with dispersion agree on the sign, and span 0.34 eV, or 62% of r²SCAN+rVV10's value. RPBE, without dispersion, has the same sign as r²SCAN+rVV10.", "zero_point_term_to_add_eV": {"r²SCAN+rVV10": 0.04}}, {"quantity": "reaction energy", "definition": "The energy of the path's end less that of the reactants apart. It's negative where the step releases energy. The product is the minimum in which this path ends, and may not be the lowest.", "eV": {"r²SCAN+rVV10": -1.72, "CCSD(T) on a cluster": null, "HSE06-D3(BJ)": -1.73, "rev-vdW-DF2": -1.47, "RPBE": -0.84, "ωB97M-V on a cluster": null, "r²SCAN+rVV10 on a finer k-mesh": -1.72, "r²SCAN+rVV10 in VASP": -1.75}, "agreement": "The slab's 3 methods with dispersion agree on the sign, and span 0.26 eV, or 15% of r²SCAN+rVV10's value. RPBE, without dispersion, has the same sign as r²SCAN+rVV10.", "zero_point_term_to_add_eV": {"r²SCAN+rVV10": 0.13}}, {"quantity": "reaction energy to the lowest product found", "definition": "The same equation's energy, to the lowest product of a separate search over sites and conformers, which a learned potential proposed and DFT relaxed. No path to that product was calculated. This case's series take this value. Its route or site, before it relaxed: at a CH₃ bonded to one Si. In it C113 is bonded to H114, H115, O130 and Si112; H116 is bonded to O132; O130 is bonded to C113 and O131; O132 is bonded to H116 and O131.", "eV": {"r²SCAN+rVV10": -2.06, "HSE06-D3(BJ)": -2.06, "rev-vdW-DF2": -1.81, "RPBE": -1.17, "r²SCAN+rVV10 on a finer k-mesh": -2.06, "r²SCAN+rVV10 in VASP": -2.09}, "agreement": "The slab's 3 methods with dispersion agree on the sign, and span 0.25 eV, or 12% of r²SCAN+rVV10's value. RPBE, without dispersion, has the same sign as r²SCAN+rVV10."}], "rate_constants": {"about": "log₁₀ of rates in s⁻¹ over one saddle at one site, by harmonic transition-state theory. Each takes its method's energies, and r²SCAN+rVV10's quantum vibrations of the atoms that the zero-point terms cover, with those under 50 cm⁻¹ raised to that. The spread is that of the methods with dispersion. It isn't the whole error, since tunnelling, other paths, anharmonic motion and the other atoms' entropy are left out. None is given where a barrier is too low for the theory, or from a molecule that the method binds by under 3kT. They haven't been checked against measurements, and aren't rates of growth or etching.", "tables": [{"of": "From the gas over saddle 1. It's for a free site and an ideal gas at 1 Torr, and holds while adsorbed molecules mostly desorb again. None is given where they would mostly fill the site.", "rates": [{"celsius": 100, "log10_per_second": {"r²SCAN+rVV10": -2.2, "HSE06-D3(BJ)": -4.8, "rev-vdW-DF2": -4.7, "RPBE": -9.6}, "spread_in_decades": 2.6}, {"celsius": 200, "log10_per_second": {"r²SCAN+rVV10": -1.2, "HSE06-D3(BJ)": -3.3, "rev-vdW-DF2": -3.2, "RPBE": -7.0}, "spread_in_decades": 2.1}, {"celsius": 300, "log10_per_second": {"r²SCAN+rVV10": -0.6, "HSE06-D3(BJ)": -2.3, "rev-vdW-DF2": -2.2, "RPBE": -5.4}, "spread_in_decades": 1.7}, {"celsius": 400, "log10_per_second": {"r²SCAN+rVV10": -0.1, "HSE06-D3(BJ)": -1.5, "rev-vdW-DF2": -1.5, "RPBE": -4.2}, "spread_in_decades": 1.4}]}, {"of": "From the adsorbed complex over saddle 1. The molecule can desorb instead, so this doesn't rank gases by how readily they react.", "rates": [{"celsius": 100, "log10_per_second": {"r²SCAN+rVV10": 2.5, "HSE06-D3(BJ)": 4.5, "rev-vdW-DF2": 1.3, "RPBE": null}, "spread_in_decades": 3.2}, {"celsius": 200, "log10_per_second": {"r²SCAN+rVV10": 4.8, "HSE06-D3(BJ)": 6.4, "rev-vdW-DF2": 3.9, "RPBE": null}, "spread_in_decades": 2.5}, {"celsius": 300, "log10_per_second": {"r²SCAN+rVV10": 6.3, "HSE06-D3(BJ)": 7.6, "rev-vdW-DF2": 5.6, "RPBE": null}, "spread_in_decades": 2.0}, {"celsius": 400, "log10_per_second": {"r²SCAN+rVV10": 7.4, "HSE06-D3(BJ)": null, "rev-vdW-DF2": 6.8, "RPBE": null}}]}, {"of": "Backwards from the path's end over saddle 1.", "rates": [{"celsius": 100, "log10_per_second": {"r²SCAN+rVV10": -11.9, "HSE06-D3(BJ)": -14.6, "rev-vdW-DF2": -11.1, "RPBE": -7.4}, "spread_in_decades": 3.5}, {"celsius": 200, "log10_per_second": {"r²SCAN+rVV10": -6.4, "HSE06-D3(BJ)": -8.6, "rev-vdW-DF2": -5.7, "RPBE": -2.8}, "spread_in_decades": 2.9}, {"celsius": 300, "log10_per_second": {"r²SCAN+rVV10": -2.8, "HSE06-D3(BJ)": -4.6, "rev-vdW-DF2": -2.3, "RPBE": 0.1}, "spread_in_decades": 2.3}, {"celsius": 400, "log10_per_second": {"r²SCAN+rVV10": -0.3, "HSE06-D3(BJ)": -1.8, "rev-vdW-DF2": 0.2, "RPBE": 2.2}, "spread_in_decades": 2.0}]}]}, "notes": ["CCSD(T) on a cluster gave no energy for the arriving gas, saddle 1, saddle 2 and the adsorbed complex. A closed shell or a doublet on the cluster can't stand for the slab's spin.", "ωB97M-V on a cluster gave no energy for the arriving gas, saddle 1, saddle 2 and the adsorbed complex. A closed shell or a doublet on the cluster can't stand for the slab's spin."], "states": {"about": "All of these are r²SCAN+rVV10's, unless a key names another method. An atom's number is its place in the cell, and a bonded neighbour is any atom within about 1.3 times the sum of the covalent radii, which at a saddle can be a mere contact. Energies count from the surface before the step, with any arriving gas far away. An imaginary wavenumber is from DFT's curvature along a direction that the optimiser's model gave, so its size is a lower limit. Stiff vibrations are the harmonic ones above 1300 cm⁻¹, of the atoms around the reacting bonds alone. Atoms' moments are Hirshfeld's. A slab's gap and edges are those of the whole thin slab at its k-points, surface states and underside included, so they aren't the material's own. Where a molecule has no bound empty level, its LUMO is a state of its box. The dipole is the whole cell's, and is positive where its positive end is on top.", "in_order": [{"state": "the surface before the step", "is": "a minimum", "lengths_Å": {"C113–H115": 1.09}, "stiff_vibrations_per_cm": [1452, 1454, 3022, 3098, 3108], "bonded_neighbours_Å": {"C113": "H114 1.09, H116 1.09, H115 1.09, Si112 1.85", "H115": "C113 1.09"}, "bader_charges_e": {"C113": -0.79, "H115": 0.02}, "gap_eV": {"r²SCAN+rVV10": 5.12, "HSE06-D3(BJ)": 5.95}, "band_edges_from_the_vacuum_eV": {"r²SCAN+rVV10": {"highest_filled": -6.12, "lowest_empty": -1.0}, "HSE06-D3(BJ)": {"highest_filled": -6.81, "lowest_empty": -0.86}}, "dipole_e_Å": 0.48}, {"state": "the arriving gas", "is": "a molecule of O₃", "bonded_neighbours_Å": {"O130": "O131 1.27", "O132": "O131 1.27"}, "bader_charges_e": {"O130": -0.1, "O132": -0.1}, "moments_muB": {"molecule": 0.0, "O130": 0.34, "O132": -0.34}, "homo_lumo_gap_eV": {"r²SCAN+rVV10": 2.37, "HSE06-D3(BJ)": 4.42}}, {"state": "the adsorbed complex", "is": "a minimum off the path, the lowest that was found with the gas whole, which may lie at another site", "energy_eV": -0.55, "lengths_Å": {"O130–H102": 1.68, "O132–H104": 1.73}, "stiff_vibrations_per_cm": [1445, 1453, 3012, 3091, 3108], "bonded_neighbours_Å": {"H102": "O98 0.98", "H104": "O100 0.98", "O130": "O131 1.32", "O132": "O131 1.32"}, "bader_charges_e": {"H102": 0.65, "H104": 0.65, "O130": -0.34, "O132": -0.37, "sum over the atoms from the gas": -0.59}, "moments_muB": {"cell": 0.0, "N122": 0.42, "O131": -0.3, "O132": -0.26, "O130": -0.11}, "gap_eV": {"r²SCAN+rVV10": 0.61, "HSE06-D3(BJ)": 1.11}, "dipole_e_Å": 0.73}, {"state": "the path's start", "is": "a minimum", "energy_eV": -0.29, "lengths_Å": {"C113–O130": 3.65, "H115–O132": 3.04, "C113–H115": 1.09}}, {"state": "saddle 1", "is": "a saddle", "energy_eV": 0.42, "lengths_Å": {"C113–O130": 3.41, "H115–O132": 1.17, "C113–H115": 1.37}, "angles_deg": {"H115–C113–O130": 40, "C113–H115–O132": 177}, "imaginary_wavenumber_per_cm": 1251, "stiff_vibrations_per_cm": [1351, 1392, 3074, 3161], "bonded_neighbours_Å": {"C113": "H114 1.09, H116 1.09, H115 1.37, Si112 1.87", "H115": "O132 1.17, C113 1.37", "O130": "O131 1.28", "O132": "H115 1.17, O131 1.39"}, "bader_charges_e": {"C113": -0.84, "H115": 0.39, "O130": -0.2, "O132": -0.36, "sum over the atoms from the gas": -0.44}, "moments_muB": {"cell": 0.0, "O130": 0.5, "C113": -0.41, "O131": 0.3, "O132": -0.22}, "gap_eV": {"r²SCAN+rVV10": 1.26, "HSE06-D3(BJ)": 2.33}, "dipole_e_Å": 0.56}, {"state": "intermediate 1", "is": "a minimum", "energy_eV": 0.22, "lengths_Å": {"C113–O130": 3.3, "H115–O132": 0.99, "C113–H115": 2.11}}, {"state": "saddle 2", "is": "a saddle", "energy_eV": 0.27, "lengths_Å": {"C113–O130": 2.9, "H115–O132": 0.97, "C113–H115": 3.01}, "angles_deg": {"H115–C113–O130": 42, "C113–H115–O132": 128}, "imaginary_wavenumber_per_cm": 49, "stiff_vibrations_per_cm": [1392, 1404, 3106, 3197, 3651], "bonded_neighbours_Å": {"C113": "H114 1.09, H116 1.09, Si112 1.84", "H115": "O132 0.97", "O130": "O131 1.26", "O132": "H115 0.97, O131 1.50"}, "bader_charges_e": {"C113": -0.81, "H115": 0.58, "O130": -0.19, "O132": -0.56, "sum over the atoms from the gas": -0.62}, "moments_muB": {"cell": 0.0, "C113": -0.68, "O130": 0.48, "O131": 0.39}, "gap_eV": {"r²SCAN+rVV10": 1.41, "HSE06-D3(BJ)": 2.65}, "dipole_e_Å": 0.7}, {"state": "the path's end", "is": "a minimum", "energy_eV": -1.72, "lengths_Å": {"C113–O130": 1.44, "H115–O132": 0.97, "C113–H115": 2.97}, "stiff_vibrations_per_cm": [1341, 1438, 2975, 3054, 3717], "bonded_neighbours_Å": {"C113": "H116 1.10, H114 1.10, O130 1.44, Si112 1.90", "H115": "O132 0.97", "O130": "O131 1.43, C113 1.44", "O132": "H115 0.97, O131 1.44"}, "bader_charges_e": {"C113": -0.25, "H115": 0.57, "O130": -0.51, "O132": -0.59, "sum over the atoms from the gas": -1.15}, "gap_eV": {"r²SCAN+rVV10": 4.56, "HSE06-D3(BJ)": 5.74}, "dipole_e_Å": 0.92}]}, "structures": {"about": "Positions in Å of the reacting groups and the atoms that hold them, with the vacuum along +z. The slab is periodic in its plane, so two bonded atoms may be printed a cell apart. The minima and saddles are r²SCAN+rVV10's.", "the path's start": "Si112 4.32 11.78 15.74; C113 4.08 13.59 16.08; H114 3.82 13.79 17.12; H115 5.02 14.12 15.88; H116 3.32 14.04 15.44; O130 7.23 15.40 15.70; O131 7.84 14.46 15.09; O132 7.97 13.37 15.70", "saddle 1": "Si112 4.37 11.59 15.73; C113 4.24 13.38 16.23; H114 4.03 13.66 17.26; H115 5.60 13.62 16.21; H116 3.85 14.11 15.52; O130 6.43 15.99 15.94; O131 6.95 14.93 15.44; O132 6.75 13.81 16.24", "saddle 2": "Si112 4.35 11.79 15.71; C113 4.11 13.59 16.00; H114 4.22 14.07 16.97; H115 6.98 13.76 16.89; H116 3.74 14.26 15.22; O130 6.39 15.34 15.58; O131 7.43 14.71 15.29; O132 7.77 13.69 16.33", "the path's end": "Si112 4.31 12.05 15.71; C113 3.92 13.91 15.72; H114 3.91 14.38 16.71; H115 6.08 15.52 16.97; H116 2.94 14.11 15.27; O130 4.80 14.65 14.84; O131 6.14 14.56 15.33; O132 6.40 15.76 16.09"}, "notes_on_the_results": {"doubts": ["In the adsorbed complex the surface's own atoms have moments of 0.7 μB in all, where they had almost none. So an electron has already passed, or a bond has opened, and any value that counts from that state isn't from the unreacted gas."]}, "run_times": ["search for the lowest product with the learned potential PET-MAD and D3(BJ), 2 runs (132 to 139 atoms): 544 to 748 s each on 16 vCPUs (Intel Xeon).", "first guesses at the step's saddles with the learned potential PET-MAD and D3(BJ), 2 runs (132 to 139 atoms): 316 to 473 s each on 16 vCPUs (AMD EPYC).", "relaxations with a learned potential, and not DFT, 3 runs (129 to 132 atoms): 40 to 60 s each on one shared H100.", "checks of the proposed structures with the learned potential PET-MAD and D3(BJ), 3 runs (132 to 139 atoms): 47 to 475 s each on 8 vCPUs (AMD EPYC).", "r²SCAN+rVV10 relaxation in our DFT code, with the learned potential PET-MAD choosing the steps, 14 runs (112 to 132 atoms): 32 to 453 s each on 16 vCPUs (AMD EPYC, Intel Xeon).", "r²SCAN+rVV10 single point in our DFT code, with a search for lower electronic states, 21 runs (112 to 132 atoms): 43 to 487 s each on 16 vCPUs (AMD EPYC, Intel Xeon).", "r²SCAN+rVV10 relaxation of a molecule in our DFT code, with the learned potential PET-MAD choosing the steps, 3 runs (3 to 27 atoms): 18 to 55 s each on 8 vCPUs (AMD EPYC).", "r²SCAN+rVV10 single point of a molecule in our DFT code, with a search for lower electronic states, 4 runs (3 to 27 atoms): 31 to 57 s each on 8 vCPUs (AMD EPYC).", "search for the step's paths with the learned potential PET-MAD and D3(BJ) (132 atoms): 2,585 s on 16 vCPUs (Intel Xeon).", "searches for saddles and their ends with a learned potential, and not DFT, 3 runs (132 atoms): 38 to 284 s each on one shared H100.", "r²SCAN+rVV10 search for saddles and their ends in our DFT code, with the learned potential PET-MAD choosing the steps (132 atoms): 11,043 s on 16 vCPUs (Intel Xeon).", "rev-vdW-DF2 single point in our DFT code, with a search for lower electronic states, 2 runs (129 to 132 atoms): 66 to 81 s each on 16 vCPUs (AMD EPYC).", "RPBE single point in our DFT code, with a search for lower electronic states, 2 runs (129 to 132 atoms): 40 to 72 s each on 16 vCPUs (AMD EPYC).", "HSE06-D3(BJ) single point in our DFT code, with a search for lower electronic states, 2 runs (129 to 132 atoms): 14 to 30 s each on one H200.", "ωB97M-V single point in our DFT code, with a search for lower electronic states (132 atoms): 33 s on one H200.", "rev-vdW-DF2 single point of a molecule in our DFT code, with a search for lower electronic states (3 atoms): 19 s on 8 vCPUs (AMD EPYC).", "RPBE single point of a molecule in our DFT code, with a search for lower electronic states (3 atoms): 10 s on 8 vCPUs (AMD EPYC).", "HSE06-D3(BJ) single point of a molecule in our DFT code, with a search for lower electronic states (3 atoms): 12 s on 8 vCPUs (AMD EPYC).", "rev-vdW-DF2 single points on 4 structures in our DFT code, with a search for lower electronic states (132 atoms): 473 s on 16 vCPUs (AMD EPYC).", "RPBE single points on 4 structures in our DFT code, with a search for lower electronic states (132 atoms): 377 s on 16 vCPUs (AMD EPYC).", "HSE06-D3(BJ) single points on 4 structures in our DFT code, with a search for lower electronic states (132 atoms): 61 s on one H200.", "r²SCAN+rVV10 single points on 4 structures in our DFT code, with a search for lower electronic states (132 atoms): 977 s on 16 vCPUs (AMD EPYC).", "r²SCAN+rVV10 force constants by finite differences in our DFT code, 5 runs (129 to 132 atoms): 383 to 1,628 s each on 16 vCPUs (AMD EPYC).", "r²SCAN+rVV10 force constants by finite differences in our DFT code (3 atoms): 103 s on 8 vCPUs (AMD EPYC).", "single points of a molecule or a capped cluster in HSE06-D3(BJ), ωB97M-V, r²SCAN+rVV10, in a triple-zeta basis, in our DFT code, 2 runs (8 to 11 atoms): 4 to 10 s each on 8 vCPUs (AMD EPYC, Intel Xeon).", "CCSD(T) of a molecule or a capped cluster in a triple-zeta basis, with MP2 in a quadruple-zeta one, in our DFT code, 2 runs (8 to 11 atoms): 15 to 68 s each on 8 vCPUs (Intel Xeon)."]}